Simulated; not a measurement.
{"series": "Loss of C2H4 from MCl2(C2H4) as a neutral molecule, in the gas", "what_changes": "the central atom, M", "about": "These values are gathered from the members' own records, and the series may have further members that aren't given here. A pair of members is compared in the methods that have both. The methods disagree on it if two put it in opposite orders, each by more than any stated margin, and it's otherwise too close to tell if one is within that margin. Signs are counted likewise. A percentage is null where the mean size is within the margin. Agreement between methods doesn't show that they're right.", "quantities": [{"quantity": "the reaction's enthalpy at 298 K, in kJ/mol", "methods_and_checks": ["Single points, in Gaussian bases, on PBE0-D3(BJ) structures, with shared vibrational and spin–orbit terms. CCSD(T) is in a triple-zeta basis, with MP2's correction to quadruple zeta. A member may never have been made. The check that follows covers only the members that are marked as within it. On 25 measured binding enthalpies of neutral ligands (mostly CO on transition metals, and amines and ethers on group 13), ωB97M-V is off by a mean of 13 kJ/mol (12%), and misses the marks that were set beforehand."], "members": [{"member": "CoCl2(C2H4)", "note": "It's within the check. CCSD(T) is unsure for CoCl2(C2H4), whose T1 diagnostic is 0.046.", "ωB97M-V": 42.7, "PBE0-D3(BJ)": 55.3, "r²SCAN-D4": 72.2, "ωB97M(2)": 51.8, "CCSD(T)": 49.1}, {"member": "NiCl2(C2H4)", "note": "It's within the check. The DFT code warned of NiCl2 in CCSD(T) (reference not lowest), so that method's value is less sure.", "ωB97M-V": 57.8, "PBE0-D3(BJ)": 61.1, "r²SCAN-D4": 66.3, "ωB97M(2)": 65.4, "CCSD(T)": 61.3}, {"member": "ZnCl2(C2H4)", "note": "In the lowest form found, C2H4 is only loosely held, over 1.3 times the sum of the covalent radii from the centre.", "ωB97M-V": 30.2, "PBE0-D3(BJ)": 32.2, "r²SCAN-D4": 34.0, "ωB97M(2)": 30.5, "CCSD(T)": 35.3}, {"member": "SiCl2(C2H4)", "ωB97M-V": 91.9, "PBE0-D3(BJ)": 118.1, "r²SCAN-D4": 119.3, "ωB97M(2)": 95.8, "CCSD(T)": 93.2}, {"member": "GeCl2(C2H4)", "note": "In the lowest form found, C2H4 is only loosely held, over 1.3 times the sum of the covalent radii from the centre.", "ωB97M-V": 23.4, "PBE0-D3(BJ)": 30.2, "r²SCAN-D4": 27.8, "ωB97M(2)": 22.3, "CCSD(T)": 20.1}, {"member": "SnCl2(C2H4)", "note": "In the lowest form found, C2H4 is only loosely held, over 1.3 times the sum of the covalent radii from the centre.", "ωB97M-V": 31.7, "PBE0-D3(BJ)": 35.5, "r²SCAN-D4": 33.8, "ωB97M(2)": 30.0, "CCSD(T)": 28.5}], "agreement": {"margin": 4.0, "all methods": {"on_each_member's_sign": {"agree": 6, "disagree": 0}, "on_each_pair's_order": {"agree": 12, "disagree": 1, "too_close_to_tell": 2}}, "PBE0-D3(BJ) against ωB97M-V": {"on_each_member's_sign": {"agree": 6, "disagree": 0}, "on_each_pair's_order": {"agree": 13, "disagree": 0, "too_close_to_tell": 2}, "mean_difference": 9.12, "mean_absolute_difference_as_percent_of_the_mean_size": 19.7, "mean_absolute_difference_in_changes_between_members_as_percent_of_their_mean_size": 34.8}, "r²SCAN-D4 against ωB97M-V": {"on_each_member's_sign": {"agree": 6, "disagree": 0}, "on_each_pair's_order": {"agree": 13, "disagree": 1, "too_close_to_tell": 1}, "mean_difference": 12.6, "mean_absolute_difference_as_percent_of_the_mean_size": 27.3, "mean_absolute_difference_in_changes_between_members_as_percent_of_their_mean_size": 48.6}, "ωB97M(2) against ωB97M-V": {"on_each_member's_sign": {"agree": 6, "disagree": 0}, "on_each_pair's_order": {"agree": 14, "disagree": 0, "too_close_to_tell": 1}, "mean_difference": 3.02, "mean_absolute_difference_as_percent_of_the_mean_size": 8.5, "mean_absolute_difference_in_changes_between_members_as_percent_of_their_mean_size": 19.2}, "CCSD(T) against ωB97M-V": {"on_each_member's_sign": {"agree": 6, "disagree": 0}, "on_each_pair's_order": {"agree": 14, "disagree": 0, "too_close_to_tell": 1}, "mean_difference": 1.63, "mean_absolute_difference_as_percent_of_the_mean_size": 8.2, "mean_absolute_difference_in_changes_between_members_as_percent_of_their_mean_size": 17.3}}}]}